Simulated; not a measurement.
{"formula": "CrCuAl2", "space_group": "P4/mmm", "property": "plasma frequency and Fermi velocity", "method": {"name": "r²SCAN", "program": "The DFT code and BoltzTraP2 26.3.1", "known_error": "In our tests on 28 metals, its plasma frequencies missed the measured ones by 13% in the median and were mostly too high, most of all in the magnets Fe and FeSn, at 1.7 and 2.6 times the measured."}, "notes": ["BoltzTraP2 interpolated the bands from 440 irreducible k-points. The sums over the Fermi surface are at 300 K, without spin–orbit coupling. The plasma frequency is Drude's, unscreened. All electrons are taken to have one mean free path λ, which isn't calculated. Correlations that make electrons heavier are left out.", "These are the figures of the magnetic order that is given, and can change much with that order.", "The remaining notes are on the crystal's structure and ground state.", "r²SCAN puts the magnetic metals Cr, Fe and Co too low in energy beside many of their compounds, so one that has been made can seem unstable, most of all where that element is among its competing phases.", "r²SCAN can give a metal moments that are too large, or that the real one lacks, and can choose the wrong order."], "values": {"plasma_frequency_eV": 4.2, "rms_fermi_velocity_1e5_m_per_s": 5.95, "resistivity_times_mean_free_path_1e-16_ohm_m2": 17.0, "lowest_plasma_frequency_eV": 4.15, "highest_plasma_frequency_eV": 4.22, "resistivity_times_mean_free_path_along_best_axis_1e-16_ohm_m2": 15.6, "resistivity_times_mean_free_path_along_worst_axis_1e-16_ohm_m2": 17.7}, "structure": {"cell": {"a": 2.891, "c": 6.547}, "sites": [["Cr", "1a", 0, 0, 0], ["Cu", "1b", 0, 0, 0.5], ["Al", "2h", 0.5, 0.5, 0.2622]], "relaxed_in": "r²SCAN", "starting_structure": "a calculated one from the Alexandria database"}, "ground_state": {"method": "r²SCAN", "program": "dft", "energy_above_hull_meV_per_atom": 47, "magnetic_order": "antiferromagnetic"}, "notes_on_the_results": {"notes": ["The plasma frequency is 4.22 eV in the ab plane and 4.15 along c, with a root mean square of 4.20. On their own k-mesh, these sums have 0.26 states per eV and atom at the Fermi level.", "The resistivity times λ is 17.7 × 10⁻¹⁶ Ω m² in the ab plane and 15.6 along c, with a harmonic mean of 17.0."]}, "run_times": {"this_property": ["r²SCAN single point with band energies, 5 runs (8 atoms, 810 k-points, spin-polarised): from 8 s (bands at 320 k-points) to 18 s (bands at 180 k-points) on 16 vCPUs, summing to 72 s.", "BoltzTraP2, band interpolation and Boltzmann transport, 3 runs (8 atoms, 12 bands): from 10 s (75 irreducible k-points) to 14 s (440 irreducible k-points) on 4 vCPUs (AMD EPYC), summing to 35 s.", "Together these used 22 vCPU-minutes."]}}